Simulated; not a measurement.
{"formula": "Sr3Au4Zn2In2", "space_group": "P-3m1", "property": "electric field gradients and quadrupole couplings", "method": {"name": "r²SCAN", "program": "dft", "known_error": "These runs use's own PAW data, which differ from the ground state's."}, "notes": ["The gradients are for atoms at rest. Vzz is the tensor's principal value of largest size. A coupling is the size of eQVzz/h, for the isotope's tabulated quadrupole moment Q (Stone, IAEA, INDC(NDS)-0833, 2021). A site's number counts its element's sites in the structure's order.", "Spin–orbit coupling is left out, which can move the gradients at and beside Au and In. In our tests it moved some heavy elements' by next to nothing, and Bi's in Bi₂Se₃ by over half."], "caution": "Some of these results are doubtful; see the notes after them.", "values": {"sites": {"Sr1": {"Vzz_1e21_V_per_m2": -3.1, "asymmetry": 0.0, "isotope": "87Sr", "quadrupole_coupling_size_MHz": 22.8, "highest_NQR_line_MHz": 3.81}, "Sr2": {"Vzz_1e21_V_per_m2": -0.26, "asymmetry": 0.0, "isotope": "87Sr", "quadrupole_coupling_size_MHz": 1.93, "highest_NQR_line_MHz": 0.322}, "Au1": {"Vzz_1e21_V_per_m2": 27.3, "asymmetry": 0.0, "Vzz_axis": "along c", "isotope": "197Au", "quadrupole_coupling_size_MHz": 361, "highest_NQR_line_MHz": 181}, "Au2": {"Vzz_1e21_V_per_m2": 5.05, "asymmetry": 0.0, "Vzz_axis": "along c (towards a neighbouring In)", "isotope": "197Au", "quadrupole_coupling_size_MHz": 66.8, "highest_NQR_line_MHz": 33.4}, "Zn": {"Vzz_1e21_V_per_m2": 7.78, "asymmetry": 0.0, "isotope": "67Zn", "quadrupole_coupling_size_MHz": 22.9, "highest_NQR_line_MHz": 6.88}, "In": {"Vzz_1e21_V_per_m2": 0.74, "asymmetry": 0.0, "isotope": "115In", "quadrupole_coupling_size_MHz": 13.9, "highest_NQR_line_MHz": 2.31}}}, "structure": {"cell": {"a": 4.604, "c": 15.525}, "sites": [["Sr", "1a", 0, 0, 0], ["Sr", "2c", 0, 0, 0.2675], ["Au", "2d", "1/3", "2/3", 0.1304], ["Au", "2d", "1/3", "2/3", 0.6151], ["Zn", "2d", "1/3", "2/3", 0.8649], ["In", "2d", "1/3", "2/3", 0.4339]], "relaxed_in": "r²SCAN", "starting_structure": "a calculated one from the Alexandria database"}, "ground_state": {"method": "r²SCAN", "program": "dft", "energy_above_hull_meV_per_atom": 76, "magnetic_order": "none"}, "notes_on_the_results": {"notes": ["At Au2, a coarser mesh of k-points changes the gradient by 11%.", "By Löwdin's projections in the DFT code, Au1's d orbitals hold 9.74 electrons, and dxy + dx²−y² − (dxz + dyz)/2 − dz² is −0.02, with z along the axis of Vzz; Au2's d orbitals hold 9.66 electrons, and dxy + dx²−y² − (dxz + dyz)/2 − dz² is 0.00, with z along the axis of Vzz. These counts move charge from anions to cations, so they compare only between sites with like neighbours, and to about 0.03 electron. A positive imbalance makes Vzz more positive, but uneven p orbitals, which aren't counted, often outweigh it.", "The gradient at Au1 and Au2 is less sure than the known error says. Those of linear gold(I) were 11 to 38% too small, and those of square-planar gold(III) up to 1.9 mm/s off, most of all where the measured one is near zero.", "At Sr1, Sr2, Zn and In, a coarser mesh of k-points may change the gradient by up to a quarter, or by 0.04 × 10²¹ V/m² where it is small."]}, "run_times": {"this_property": ["r²SCAN single point with electric field gradients (11 atoms, 784 k-points): 70 s on 4 vCPUs (Intel Xeon).", "r²SCAN single point with electric field gradients on a coarser k-mesh as a check (11 atoms, 450 k-points): 29 s on 4 vCPUs (Intel Xeon).", "r²SCAN single point (11 atoms, 450 k-points): 82 s on 4 vCPUs (Intel Xeon).", "Together these used 12 vCPU-minutes."]}}